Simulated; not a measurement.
{"formula": "FeSb2F12", "space_group": "P-1", "property": "magnetic ground state among collinear orders", "method": {"name": "r²SCAN+U+rVV10 (U = 2.5 eV on Fe)", "program": "dft", "known_error": "On oxides and halides with a U in our tests, it told rightly whether a magnet has a net moment or is an antiferromagnet in 158 of 184, missed measured ordered moments by 0.3 μB on average, and gave an order to 10 of 11 that really have none. Its competing phases and elements may have used one too. Put on one zero, their energies agreed within 0.13 meV per atom in nine of ten, but about one magnetic run in fifty ended in another state."}, "notes": ["The moments are spins alone, and a site's is that within a sphere whose radius is about 0.4 of its atom's shortest bond.", "The values with spin–orbit coupling rest on a further run, with no atom moved and the spins started along c. All the others leave it out.", "In our tests on five chlorides and bromides, the gap in r²SCAN with a U was up to 1.5 eV too narrow. We have tested no fluoride, whose gap may be several eV too narrow."], "caution": "Some of these results are doubtful; see the notes after them.", "values": {"magnetic_order": "antiferromagnetic", "kind_of_order_is_decided_in_this_method": true, "net_moment_μB_per_formula_unit": 0.0, "site_moments_μB": {"Fe": [3.5, -3.5]}, "with_spin_orbit": {"sizes_of_spin_moments_μB": {"Fe": 3.49}}, "without_it_on_the_same_k_points": {"sizes_of_spin_moments_μB": {"Fe": 3.5}}, "list_of_orders": [{"order": "the ground state's order (spins opposed in none of the Fe–Fe pairs at 4.95 Å, all at 5.42 Å and all at 8.50 Å)", "energy_meV_per_magnetic_atom": -1.4}, {"order": "spins opposed in none of the Fe–Fe pairs at 4.95 Å, all at 5.42 Å and none at 8.50 Å", "energy_meV_per_magnetic_atom": -1.3}, {"order": "spins opposed in all of the Fe–Fe pairs at 4.95 Å, none at 5.42 Å and all at 8.50 Å", "energy_meV_per_magnetic_atom": -0.9}, {"order": "spins opposed in all of the Fe–Fe pairs at 4.95 Å, none at 5.42 Å and none at 8.50 Å", "energy_meV_per_magnetic_atom": -0.9}, {"order": "parallel spins", "energy_meV_per_magnetic_atom": 0}]}, "structure": {"cell": {"a": 4.954, "b": 5.42, "c": 8.497, "alpha": 74.9, "beta": 90.57, "gamma": 63.67}, "sites": [["Fe", "1a", 0, 0, 0], ["Sb", "2i", 0.2622, 0.5118, 0.7313], ["F", "2i", 0.0329, 0.2579, 0.4511], ["F", "2i", 0.0056, 0.728, 0.8706], ["F", "2i", 0.0637, 0.2715, 0.7947], ["F", "2i", 0.4665, 0.7392, 0.0618], ["F", "2i", 0.464, 0.7404, 0.3708], ["F", "2i", 0.4546, 0.7427, 0.7151]], "relaxed_in": "r²SCAN+U+rVV10 (U = 2.5 eV on Fe)", "starting_structure": "a guess, made by putting other elements into another crystal's structure, and relaxing or resizing it with learned potentials"}, "ground_state": {"method": "r²SCAN+U+rVV10", "program": "dft", "energy_above_hull_meV_per_atom": 0}, "notes_on_the_results": {"notes": ["By their coarse meshes of k-points, the list's energies can be several meV off.", "Spins are parallel out to 4.95 Å, and opposed in all of the Fe–Fe pairs at 5.42 Å and in all at 5.49 Å. The spins form alternating (011) layers, 4.7 Å apart.", "This is the lowest state found from nine collinear starts. The list's distances and energies, per Fe, are from rougher runs with fewer k-points, on the structure relaxed from parallel spins. With the full k-points, and relaxed only where that promised a gain, this state lies 1.4 meV per Fe below parallel spins. Relaxing this order promised next to no gain, so its structure is the one to which the parallel start relaxed. The list leaves out further states, from −0.7 up.", "The electrons with a U may settle in several states, and this is the lowest that a search found in this cell."]}}